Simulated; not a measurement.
{"material": "amorphous In₅₄Sn₃₀Zn₁₆ oxide", "nominal_atomic_percent": {"In": 21.01, "O": 61.09, "Sn": 11.67, "Zn": 6.23}, "how_its_cells_were_made": "The learned potential PET-MAD-S 1.6 cooled 6 melts of about 102 atoms (starting temperature 3500 to 3800 K) at 76 to 84 K/ps, with its pressure corrected to DFT's, to 45% of their starting temperature, and then to 300 K in a few ps. VASP, in r²SCAN+rVV10 without spin, then relaxed each glass's atoms and volume at 0 K. Springs kept the hot anions from pairing. So fast a quench leaves more disorder than a real glass has, and the composition may really crystallise or unmix.", "cell": "Number 6 of 6. One cell's values scatter about the glass's.", "atoms_in_the_cell": {"In": 22, "O": 64, "Sn": 12, "Zn": 7}, "structure": {"method": "A learned potential's quench, last relaxed in r²SCAN+rVV10 by our DFT code.", "cubic_cell_side_angstrom": 11.061, "positions_angstrom": {"In": [[4.95, 2.84, 10.85], [4.0, 8.02, 4.82], [4.4, 8.5, 8.46], [0.91, 7.79, 7.83], [1.15, 9.78, 10.76], [9.98, 9.16, 5.7], [9.85, 2.14, 5.55], [9.0, 9.88, 8.98], [7.16, 7.44, 7.03], [4.12, 4.46, 4.87], [2.07, 2.7, 3.55], [1.13, 9.93, 3.46], [4.44, 5.39, 1.7], [7.55, 4.82, 0.62], [6.67, 2.9, 3.25], [2.64, 3.12, 7.53], [4.51, 0.49, 4.12], [7.55, 2.56, 8.7], [5.76, 10.86, 10.85], [7.32, 7.23, 3.43], [7.1, 10.83, 6.09], [1.38, 6.33, 2.47]], "O": [[10.92, 2.43, 3.54], [0.34, 4.57, 1.61], [7.5, 9.78, 10.38], [7.12, 5.43, 7.55], [8.63, 3.48, 4.3], [3.03, 6.85, 1.08], [1.4, 7.85, 9.88], [5.99, 6.27, 0.45], [10.14, 9.08, 10.56], [2.81, 1.1, 6.9], [5.0, 10.8, 6.04], [10.14, 6.75, 8.59], [1.95, 2.24, 1.49], [0.21, 7.44, 5.9], [1.86, 3.68, 5.49], [10.83, 2.15, 0.08], [2.91, 6.3, 5.43], [6.79, 1.62, 10.53], [5.1, 7.03, 3.12], [4.52, 10.4, 9.19], [6.21, 4.5, 4.59], [9.05, 0.85, 9.39], [2.47, 0.54, 3.46], [6.6, 0.85, 7.82], [8.08, 6.59, 5.29], [11.06, 1.46, 7.14], [0.04, 7.5, 1.39], [6.52, 4.08, 9.89], [5.78, 3.8, 1.59], [4.28, 4.21, 6.94], [7.24, 9.19, 4.54], [3.22, 4.31, 11.03], [11.02, 5.57, 3.87], [4.69, 1.11, 0.99], [10.75, 9.59, 7.73], [8.92, 0.24, 5.16], [0.43, 10.51, 1.57], [2.54, 9.14, 7.46], [2.89, 9.86, 0.78], [6.39, 7.69, 9.07], [8.57, 6.57, 10.84], [7.9, 8.62, 1.89], [1.18, 3.2, 9.03], [9.52, 3.45, 9.12], [2.29, 8.16, 3.32], [2.91, 4.79, 3.07], [8.34, 5.63, 2.47], [1.47, 5.57, 7.6], [4.5, 9.58, 3.49], [3.97, 6.53, 9.02], [8.53, 3.16, 1.55], [5.08, 7.72, 6.57], [9.98, 9.34, 3.59], [5.37, 8.95, 0.61], [8.99, 0.33, 1.8], [0.6, 5.33, 10.25], [8.07, 2.8, 6.68], [1.16, 0.23, 9.29], [8.2, 9.25, 7.11], [0.71, 10.36, 5.41], [6.64, 0.84, 3.68], [4.29, 2.54, 4.0], [4.13, 2.27, 8.96], [10.26, 4.51, 6.44]], "Sn": [[0.86, 5.52, 5.61], [1.31, 10.84, 7.23], [3.9, 8.52, 1.87], [10.79, 1.74, 9.16], [9.82, 4.23, 2.82], [4.61, 0.73, 7.79], [8.17, 10.46, 3.31], [7.83, 4.63, 5.86], [10.74, 4.83, 8.41], [1.3, 3.57, 0.16], [7.05, 7.96, 0.04], [10.53, 7.05, 10.6]], "Zn": [[9.89, 9.1, 1.57], [10.85, 1.26, 1.88], [5.87, 5.73, 9.17], [8.49, 1.52, 0.37], [2.58, 6.23, 10.31], [2.92, 0.6, 1.46], [3.61, 5.99, 7.24]]}}, "density": {"method": "The volume that VASP's r²SCAN+rVV10 gave after the learned potential's quench.", "known_error": "It was 4% from the measured density (root mean square) in 45 oxide glasses and dense films.", "g_per_cm3": 6.66}, "thermal_conductivity": {"method": "Calculated by the harmonic theory of Allen and Feldman, in r²SCAN+rVV10 without spin, by our plane-wave PAW DFT code. That relaxed the cell's atoms again at its volume, to 0.003 eV/Å, and found its force constants by perturbation theory, at 500 eV and Γ. They were interpolated to 4×4×4 wavevectors, with the long-ranged forces of the Born charges. A mode's diffusivity sums its couplings to the others by the heat flux, and we gave that sum's delta function a Gaussian's standard deviation of 0.96 meV, which is four spacings of the lower half of the modes. The modes have Bose–Einstein statistics, and the structure is frozen at every temperature. Anharmonicity, the long free paths of sound waves, any electrons' heat and a film's interfaces are left out.", "known_error": "It usually reads low, and it failed its check on films. For about 55 bulk oxide glasses at room temperature, it gave a median 0.8 of the measured value, and 0.65 to 1.1 for eight in ten. About a quarter of those were measured as diffusivities, which we multiplied by our own heat capacities. For 19 oxide and nitride films the median was 0.8 too, but that range was 0.5 to 1.6, and it predicted the changes between one laboratory's films no better than assuming none. In–Zn and In–Ga–Zn oxides read 0.45 to 0.75, and no oxide of Hf or Zr could be checked. Other temperatures are nearly unchecked, and the cold values can be much lower still, as Si₃N₄'s was at 100 K.", "at_300_k_w_per_m_k": 0.815, "along_x_y_and_z_at_300_k_w_per_m_k": [0.759, 0.855, 0.831], "by_temperature_w_per_m_k": {"100 K": 0.447, "150 K": 0.594, "200 K": 0.696, "250 K": 0.767, "300 K": 0.815, "400 K": 0.874, "500 K": 0.905, "600 K": 0.924}}, "dielectric_response": {"method": "Perturbation theory in r²SCAN+rVV10 by our DFT code, on a shifted 2×2×2 mesh, with the ions' part from the harmonic modes at Γ. One soft mode can dominate that part in a cell.", "known_error": "These weren't themselves checked against measurements. In 356 oxide cells both constants were a median 2% above those of a method in VASP, whose static constant erred by about 25% against measured oxides. That one was 1.6 to 1.8 times too high for five of nine films with much La or Zr, and only 0.4 to 0.6 of the four highest measured constants, those of Nb₂O₅, SrTa₂O₆, LaLuO₃ and a bismuth borate.", "electronic_dielectric_constant": 4.4, "static_dielectric_constant": 19.8, "mean_born_charges_e": {"In": 3.3, "O": -2.13, "Sn": 4.0, "Zn": 2.22}}, "run_times": ["r²SCAN+rVV10 relaxation, perturbation theory with a field and Allen–Feldman sums in our DFT code (105 atoms): 745 s on 16 vCPUs (AMD EPYC)."]}